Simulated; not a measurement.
{"formula": "Au3O2(CO3)2", "space_group": "P2_1/c", "property": "relaxed structure and formation energy", "method": {"name": "r²SCAN", "program": "our DFT code", "known_error": "On oxides and halides in our tests, it missed measured formation enthalpies by 0.07 eV per atom and volumes by 1% on average. Its competing phases and elements may have used any of our builds. Put on one zero, their energies agreed within 0.13 meV per atom in nine of ten, but about one magnetic run in fifty ended in another state."}, "notes": ["A learned potential took the relaxation's first steps, and DFT finished it. No distortion of lower symmetry was looked for, except any that an order of spins or orbitals brings, so the crystal may be unstable against one.", "The values with spin–orbit coupling rest on a further run, with no atom moved and the spins started along c. All the others leave it out. In our tests on six compounds, our DFT code and VASP differed by 0.01 eV per atom on average in the coupling's effect on the formation energy.", "The hull is built from a list of measured and predicted phases of these elements, in the same method. Most of those were relaxed by a learned potential and then loosely by DFT, which in a few left the potential's cell as it was.", "In our tests the cohesive energies of 22 transition metals missed by 0.4 eV per atom on average, and a compound carries its elements' errors in proportion.", "A label such as Au1 counts that element's sites, in the structure's order.", "The formation energy is relative to fcc Au, graphite and O₂ molecules.", "Our list of phases has no other structure of this formula, so none was compared.", "Its gap is called direct or indirect in the zone of the magnetic cell, which is twice as large as the crystal's primitive cell and folds its bands.", "r²SCAN can choose the wrong magnetic order, or give one to a crystal that really has none."], "caution": "Some of these results are doubtful; see the notes after them.", "values": {"formation_energy_eV_per_atom": -0.674, "energy_above_hull_meV_per_atom": 30, "cohesive_energy_eV_per_atom": 4.38, "band_gap_eV": 0.26, "gap_is_direct": false, "least_direct_gap_eV": 0.29, "density_g_per_cm3": 6.95, "volume_Å3_per_atom": 13.65, "magnetic_order": "antiferromagnetic", "kind_of_order_is_decided_in_this_method": true, "net_moment_μB_per_formula_unit": 0.0, "formation_energy_with_spin_orbit_eV_per_atom": -0.687, "band_gap_with_spin_orbit_eV": 0.24, "dimensions_of_bonding": 3, "is_polar": false, "nearest_neighbours_Å": {"C–O": 1.27, "Au–O": 2.01}, "neighbours": {"Au1": "4 O (2 at 2.01 and 2 at 2.02 Å) [AuO₄ square, angles 85 to 95°]", "Au2": "4 O at 2.03 to 2.09 Å [AuO₄ square, angles 77 to 99°]", "C": "3 O (1 at 1.27, 1 at 1.28 and 1 at 1.30 Å)", "O1": "3 Au (1 at 2.01, 1 at 2.03 and 1 at 2.05 Å)", "O2, O3 and O4": "1 C at 1.27 to 1.30 Å and 1 Au at 2.02 to 2.09 Å (C–O–Au 117 to 130°)"}, "shortest_distances_of_other_pairs_Å": {"Au–Au": 3.2}, "lowest_mixture_of_other_formulas": [{"formula": "Au2O3", "space_group": "Fdd2", "share_of_atoms": 0.513, "formation_energy_eV_per_atom": -0.144, "structure_is_from": "the Materials Project"}, {"formula": "CO2", "space_group": "Pa-3", "share_of_atoms": 0.462, "formation_energy_eV_per_atom": -1.365, "structure_is_from": "the Materials Project"}, {"formula": "Au", "share_of_atoms": 0.026}], "energy_above_that_mixture_meV_per_atom": 30}, "structure": {"cell": {"a": 5, "b": 6.143, "c": 11.555, "beta": 90.97}, "sites": [["Au", "2a", 0, 0, 0], ["Au", "4e", 0.2435, 0.0147, 0.5914], ["C", "4e", 0.3323, 0.6655, 0.3183], ["O", "4e", 0.0643, 0.1854, 0.4609], ["O", "4e", 0.1132, 0.5585, 0.3358], ["O", "4e", 0.418, 0.6846, 0.2156], ["O", "4e", 0.4573, 0.7512, 0.9049]], "relaxed_in": "r²SCAN", "before_relaxation": {"source": "a guess, made by putting other elements into another crystal's structure, and relaxing or resizing it with learned potentials", "space_group": "P2_1/c", "cell": {"a": 5.31, "b": 6.084, "c": 11.191, "beta": 94.98}, "sites": [["Au", "2a", 0, 0, 0], ["Au", "4e", 0.2435, 0.0178, 0.5893], ["C", "4e", 0.3362, 0.6691, 0.3232], ["O", "4e", 0.0611, 0.1829, 0.4513], ["O", "4e", 0.1266, 0.569, 0.3363], ["O", "4e", 0.4211, 0.6758, 0.2195], ["O", "4e", 0.4585, 0.7392, 0.9133]]}}, "notes_on_the_results": {"notes": ["Through its 4 O, Au1 shares corners with 4 Au (Au–O–Au 113 to 121°) and 2 C. Through its 4 O, Au2 shares an edge with 1 Au, and corners with 2 Au (Au–O–Au 113 to 121°) and 2 C. Through its 3 O, C shares corners with 3 Au.", "Spin–orbit coupling changes the gap by at most a third, and on average narrows the direct gaps by under a third of the least one, so the bands are taken not to be inverted by it. Its band edges weren't searched for again with spin–orbit coupling, so its gap with that may be too wide.", "In r²SCAN, a gap as narrow as this crystal's is often half the real one, or less."]}, "run_times": {"relaxation_and_ground_state": ["The learned potential PET-MAD, first guess at the structure, which DFT may not use (26 atoms): 20 s on 4 vCPUs (AMD EPYC).", "Our DFT code, r²SCAN single point (26 atoms, 24 k-points, spin-polarised): 28 s on 4 vCPUs (AMD EPYC).", "Our DFT code, r²SCAN single point, 24 runs: from 7 s (26 atoms, 60 k-points, light settings) to 2.1 min (52 atoms, 120 k-points, spin-polarised) on 16 vCPUs (AMD EPYC), summing to 12 min.", "Our DFT code, r²SCAN relaxation, 4 runs (spin-polarised): from 63 s (26 atoms, 120 k-points, 8 steps) to 3.3 min (52 atoms, 120 k-points, 6 steps) on 16 vCPUs (AMD EPYC), summing to 8.8 min.", "Our DFT code, r²SCAN single point with band energies, 3 runs (52 atoms, spin-polarised): from 48 s (24 k-points, bands at 13 k-points) to 5.5 min (120 k-points, bands at 79 k-points) on 16 vCPUs (AMD EPYC), summing to 9.0 min.", "Our DFT code, r²SCAN+SOC single point with band energies (52 atoms, 24 k-points, bands at 13 k-points): 15 min on 16 vCPUs (AMD EPYC).", "Together these used 12 vCPU-hours."]}}